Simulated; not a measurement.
{"formula": "MnNi6Cu5", "space_group": "P2/m", "property": "orbital make-up of the electronic states", "method": {"name": "r²SCAN, with Löwdin's projections of the states", "program": "our DFT code", "known_error": "In our tests on 61 crystals, our DFT code and VASP agreed within 0.05 eV on a centre and 1 point on a share nine times in ten, but another choice of orbitals often changes a share by 10 to 60% of itself, and typically moves a centre by 0.1 eV, or by 0.3 for an early metal's d and 0.7 for a metal's p."}, "notes": ["Our DFT code projects the states on free atoms' orbitals, made orthogonal by Löwdin's method, and our own script averages over energy, so counts and shares are approximate.", "A shell's centre is the mean energy of the middle 80% of its filled states, over all its element's atoms, and its marks are the means around their 10% and 90% points. Its count includes its share of the bonds, so a formally empty shell has one too.", "Energies are from the Fermi level, and states are counted down to −12 eV. A shell may have gaps between its marks, so its centre is a mean and needn't be a level. Weight in a distant band can pull a mark far out, and the centre too.", "Densities of states are of both spins, and are converged to about 5%, except beside narrow peaks and in dips. Those at the Fermi level are averaged over about 0.1 eV, so beside a steep edge they take in its tail.", "The rest of the states lies in shells that aren't named, such as most elements' outer s, or in no orbital, as between the atoms. Most metals' empty p shells aren't projected on, so their neighbours' counts and shares take in part of that weight.", "The remaining notes are on the crystal's structure and ground state.", "r²SCAN can give a metal moments that are too large, or that the real one lacks, and can choose the wrong order."], "values": {"filled_shells": {"Mn 3d": {"electrons_per_atom": 5.7, "centre_eV": -2.72, "lower_mark_eV": -4.7, "upper_mark_eV": -0.8}, "Ni 3d": {"electrons_per_atom": 8.9, "centre_eV": -1.65, "lower_mark_eV": -3.8, "upper_mark_eV": -0.4}, "Cu 3d": {"electrons_per_atom": 9.7, "centre_eV": -3.04, "lower_mark_eV": -4.4, "upper_mark_eV": -1.3}}, "states_at_the_fermi_level_per_eV_per_atom": 0.77, "mean_states_per_eV_per_atom_in_ranges_from_the_fermi_level": {"−1.5 to 0 eV": 2.07, "−0.3 to 0 eV": 1.1, "0 to 0.3 eV": 0.59, "0 to 1.5 eV": 0.4}, "shares_at_the_fermi_level_percent": {"Ni 3d": 67, "Cu 3d": 14, "Mn 3d": 3, "the rest": 16}, "states_at_the_fermi_level_per_eV_per_atom_of_its_element": {"Mn 3d": 0.29, "Ni 3d": 1.04, "Cu 3d": 0.25}}, "structure": {"cell": {"a": 4.296, "b": 5.056, "c": 6.123, "beta": 91.34}, "sites": [["Mn", "1a", 0, 0, 0], ["Ni", "2j", 0.5, 0.2521, 0], ["Ni", "4o", 0.1644, 0.2511, 0.3345], ["Cu", "1b", 0, 0.5, 0], ["Cu", "2m", 0.3387, 0, 0.6651], ["Cu", "2n", 0.3351, 0.5, 0.6687]], "relaxed_in": "r²SCAN", "starting_structure": "a calculated one from the Alexandria database"}, "ground_state": {"method": "r²SCAN", "program": "our DFT code", "energy_above_hull_meV_per_atom": 84, "magnetic_order": "ferromagnetic"}, "notes_on_the_results": {"notes": ["Within 1.5 eV of the Fermi level the density of states, per eV and atom and averaged over about 0.1 eV, is highest (2.65) at −0.75 eV. Within 1.5 eV of the Fermi level it is lowest (0.29) at +1.40 eV."]}, "run_times": {"this_property": ["Our DFT code, r²SCAN single point with density of states (12 atoms, 336 k-points, 2,145-point k-mesh for the density of states, spin-polarised): 85 s on 16 vCPUs (AMD EPYC)."]}}